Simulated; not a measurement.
{"formula": "NbRuTe", "space_group": "R-3m", "property": "Bader charges", "method": {"name": "r²SCAN+rVV10, with Bader's analysis of the density", "program": "our DFT code", "known_error": "In our tests on over 100 crystals, our DFT code's and VASP's mean charges of an element differed by 0.01 e in the median, and by about 0.3 e at most, in perchlorates, where our DFT code's match a calculation with all the electrons."}, "notes": ["A Bader charge is not an oxidation state: in a salt it's usually smaller, and in an alloy it also counts how the atoms share the space.", "Our own script averages the atoms' charges, and gives any maximum of the density on a bond between two like atoms of a non-metal or metalloid to those atoms.", "Electrons between the atoms, as in an electride, count as an atom's unless the density has a maximum there.", "The values leave out spin–orbit coupling."], "values": {"mean_charges_e": {"Ru": -0.87, "Nb": 1.26, "Te": -0.39}, "mean_basin_volumes_Å3": {"Ru": 21.2, "Nb": 14.7, "Te": 32.7}}, "structure": {"cell": {"a": 4.429, "c": 24.269}, "sites": [["Ru", "6c", 0, 0, 0.1051], ["Nb", "6c", 0, 0, 0.2049], ["Te", "6c", 0, 0, 0.3963]], "relaxed_in": "r²SCAN+rVV10", "starting_structure": "a calculated one from the Alexandria database"}, "ground_state": {"method": "r²SCAN+rVV10", "program": "our DFT code", "energy_above_hull_meV_per_atom": 84, "magnetic_order": "none"}, "run_times": {"this_property": ["Our DFT code, r²SCAN+rVV10 single point with Bader charges (6 atoms, 722 k-points): 22 s on 4 vCPUs (AMD EPYC)."]}}